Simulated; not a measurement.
{"formula": "TaCoIrCu", "space_group": "F-43m", "property": "orbital make-up of the electronic states", "method": {"name": "r²SCAN, with Löwdin's projections of the states", "program": "our DFT code", "known_error": "In our tests on 61 crystals, our DFT code and VASP agreed within 0.05 eV on a centre and 1 point on a share nine times in ten, but another choice of orbitals often changes a share by 10 to 60% of itself, and typically moves a centre by 0.1 eV, or by 0.3 for an early metal's d and 0.7 for a metal's p."}, "notes": ["Our DFT code projects the states on free atoms' orbitals, made orthogonal by Löwdin's method, and our own script averages over energy, so counts and shares are approximate.", "A shell's centre is the mean energy of the middle 80% of its filled states, over all its element's atoms, and its marks are the means around their 10% and 90% points. Its count includes its share of the bonds, so a formally empty shell has one too.", "Energies are from the Fermi level, and states are counted down to −12 eV, or −17 for Ta 5d. A shell may have gaps between its marks, so its centre is a mean and needn't be a level. Weight in a distant band can pull a mark far out, and the centre too.", "Densities of states are of both spins, and are converged to about 5%, except beside narrow peaks and in dips. Those at the Fermi level are averaged over about 0.1 eV, so beside a steep edge they take in its tail.", "The rest of the states lies in shells that aren't named, such as most elements' outer s, or in no orbital, as between the atoms. Most metals' empty p shells aren't projected on, so their neighbours' counts and shares take in part of that weight.", "These states are calculated without spin–orbit coupling, which would split Ir 5d and Ta 5d.", "The remaining notes are on the crystal's structure and ground state.", "r²SCAN puts the magnetic metals Cr, Fe and Co too low in energy beside many of their compounds, so one that has been made can seem unstable, most of all where that element is among its competing phases.", "A non-collinear magnetic order, of which none was calculated, may be lower.", "r²SCAN can give a metal moments that are too large, or that the real one lacks, and can choose the wrong order."], "caution": "The crystal's structure or ground state is in some doubt; see the notes after the results.", "structure": {"cell": {"a": 6.03}, "sites": [["Ta", "4a", 0, 0, 0], ["Co", "4c", 0.25, 0.25, 0.25], ["Ir", "4d", 0.75, 0.75, 0.75], ["Cu", "4b", 0.5, 0.5, 0.5]], "relaxed_in": "r²SCAN", "starting_structure": "a calculated one from the Alexandria database"}, "values": {"filled_shells": {"Ta 5d": {"electrons_per_atom": 4.0, "centre_eV": -3.22, "lower_mark_eV": -5.5, "upper_mark_eV": -0.7}, "Co 3d": {"electrons_per_atom": 7.8, "centre_eV": -1.97, "lower_mark_eV": -4.0, "upper_mark_eV": -0.5}, "Ir 5d": {"electrons_per_atom": 8.0, "centre_eV": -3.39, "lower_mark_eV": -5.3, "upper_mark_eV": -1.0}, "Cu 3d": {"electrons_per_atom": 9.7, "centre_eV": -2.63, "lower_mark_eV": -4.3, "upper_mark_eV": -1.2}}, "states_at_the_fermi_level_per_eV_per_atom": 0.41, "mean_states_per_eV_per_atom_in_ranges_from_the_fermi_level": {"−1.5 to 0 eV": 1.35, "−0.3 to 0 eV": 0.68, "0 to 0.3 eV": 0.32, "0 to 1.5 eV": 0.43}, "shares_at_the_fermi_level_percent": {"Co 3d": 27, "Ta 5d": 22, "Ir 5d": 17, "Cu 3d": 9, "the rest": 25}, "states_at_the_fermi_level_per_eV_per_atom_of_its_element": {"Ta 5d": 0.36, "Co 3d": 0.45, "Ir 5d": 0.27, "Cu 3d": 0.15}}, "ground_state": {"method": "r²SCAN", "program": "our DFT code", "energy_above_hull_meV_per_atom": 66, "magnetic_order": "antiferromagnetic"}, "notes_on_the_results": {"notes": ["Within 1.5 eV of the Fermi level the density of states, per eV and atom and averaged over about 0.1 eV, is highest (2.52) at −1.40 eV. It stays above half of that from −1.88 to −1.02 eV, which reaches beyond those 1.5 eV. Within 1.5 eV of the Fermi level it is lowest (0.30) at +0.50 eV.", "The remaining notes are on the crystal's structure and ground state.", "In its magnetic order, a distortion strains the crystal by up to 2.2%, which is averaged out in the structure that is given."]}, "run_times": {"this_property": ["Our DFT code, r²SCAN single point with density of states (8 atoms, 384 k-points, 2,475-point k-mesh for the density of states, spin-polarised): 74 s on 16 vCPUs (Intel Xeon)."]}}